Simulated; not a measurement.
{"formula": "CaTaRh2", "space_group": "P4/mmm", "property": "relaxed structure and formation energy", "method": {"name": "r²SCAN", "program": "dft", "known_error": "On alloys and other crystals with few anions or none in our tests, it missed measured formation enthalpies by 0.05 eV per atom and volumes by 1.5% on average. Its competing phases and elements may have used one too. Put on one zero, their energies agreed within 0.13 meV per atom in nine of ten, but about one magnetic run in fifty ended in another state."}, "notes": ["A learned potential took the relaxation's first steps, and DFT finished it. No distortion of lower symmetry was looked for, except any that an order of spins or orbitals brings, so the crystal may be unstable against one.", "The values with spin–orbit coupling rest on a further run, with no atom moved. All the others leave it out.", "The hull is built from a list of measured and predicted phases of these elements, in the same method. Most of those were relaxed by a learned potential and then loosely by DFT, which in a few left the potential's cell as it was.", "In our tests the cohesive energies of 22 transition metals missed by 0.4 eV per atom on average, and a compound carries its elements' errors in proportion.", "The states at the Fermi level are averaged over about 0.1 eV.", "The formation energy is relative to fcc Ca, bcc Ta and fcc Rh.", "Our list of phases has no other structure of this formula, so none was compared."], "structure": {"cell": {"a": 3.157, "c": 7.345}, "sites": [["Ca", "1a", 0, 0, 0], ["Ta", "1b", 0, 0, 0.5], ["Rh", "2h", 0.5, 0.5, 0.3012]], "relaxed_in": "r²SCAN", "before_relaxation": {"source": "a calculated one from the Alexandria database", "space_group": "P4/mmm", "cell": {"a": 3.19, "c": 7.328}, "sites": [["Ca", "1a", 0, 0, 0], ["Ta", "1b", 0, 0, 0.5], ["Rh", "2h", 0.5, 0.5, 0.2994]]}}, "values": {"formation_energy_eV_per_atom": -0.525, "energy_above_hull_meV_per_atom": 0, "cohesive_energy_eV_per_atom": 5.76, "band_gap_eV": 0.0, "states_at_fermi_level_per_eV_per_atom": 0.68, "unenhanced_sommerfeld_coefficient_mJ_per_K2_per_mol_of_atoms": 1.6, "density_g_per_cm3": 9.68, "volume_Å3_per_atom": 18.3, "magnetic_order": "none", "formation_energy_with_spin_orbit_eV_per_atom": -0.528, "band_gap_with_spin_orbit_eV": 0.0, "states_at_fermi_level_with_spin_orbit_per_eV_per_atom": 0.69, "dimensions_of_bonding": 3, "is_polar": false, "nearest_neighbours_Å": {"Ta–Rh": 2.67, "Ca–Rh": 3.14}, "neighbours": {"Ca": "8 Rh at 3.14 Å and 4 Ca at 3.16 Å [cuboctahedron]", "Ta": "8 Rh at 2.67 Å and 4 Ta at 3.16 Å [distorted cuboctahedron]", "Rh": "4 Ta at 2.67 Å, 5 Rh (1 at 2.92 and 4 at 3.16 Å) and 4 Ca at 3.14 Å"}, "shortest_distances_of_other_pairs_Å": {"Ca–Ta": 3.67}, "lowest_mixture_of_other_formulas": [{"formula": "TaRh2", "space_group": "I4_1/amd", "share_of_atoms": 0.57, "formation_energy_eV_per_atom": -0.633, "structure_is_from": "our own calculations"}, {"formula": "Ca5Rh2", "space_group": "C2/c", "share_of_atoms": 0.35, "formation_energy_eV_per_atom": -0.333, "structure_is_from": "Alexandria"}, {"formula": "Ta3Rh", "space_group": "Pm-3n", "share_of_atoms": 0.08, "formation_energy_eV_per_atom": -0.364, "structure_is_by_analogy": true}], "energy_above_that_mixture_meV_per_atom": -19}, "notes_on_the_results": {"notes": ["The relaxed crystal is itself among the listed phases, one from Alexandria.", "No lower state came from starting with parallel or opposed spins."]}, "run_times": {"relaxation_and_ground_state": ["The learned potential PET-MAD, first guess at the structure, which DFT may not use (4 atoms): 11 s on 4 vCPUs (AMD EPYC).", "r²SCAN single point, 17 runs: from 6 s (4 atoms, 432 k-points, light settings) to 18 s (8 atoms, 256 k-points, spin-polarised, light settings) on 4 vCPUs (AMD EPYC), summing to 3.1 min.", "r²SCAN relaxation (4 atoms, 576 k-points, 6 steps): 14 s on 4 vCPUs (AMD EPYC).", "r²SCAN relaxation (4 atoms, 2,890 k-points, 5 steps): 13 s on 16 vCPUs (AMD EPYC).", "r²SCAN single point with band energies (4 atoms, 588 k-points, bands at 270 k-points): 10 s on 4 vCPUs (AMD EPYC).", "r²SCAN single point with density of states (4 atoms, 2,000 k-points): 17 s on 4 vCPUs (AMD EPYC).", "r²SCAN+SOC single point with density of states (4 atoms, 2,000 k-points): 8 s on 16 vCPUs (AMD EPYC).", "Together these used 21 vCPU-minutes."]}}